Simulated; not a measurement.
{"formula": "Cu2HgGe0.733Sn0.267S4", "space_group": "I-42m", "property": "random alloy", "of": {"alloy": "Cu2HgGe1-xSnxS4", "x": 0.267}, "method": {"name": "r²SCAN on a special quasirandom cell of 120 atoms, at 0 K and without the entropy of mixing; the gap is HSE06's without spin–orbit coupling, self-consistent on one k-point, plus what a dense mesh adds in the end members, and with degenerate band edges averaged", "program": "The DFT code, and icet 4.0 for the arrangement", "known_error": "In our tests on 80 compounds of Cu or Ag, HSE06 missed the measured gap by 0.35 eV on average, and was usually too narrow."}, "notes": ["In our tests two codes' mixing energies differed by up to 1.3 meV per atom, which here would be 0.05 eV in the interaction parameter.", "The cell holds only 4 Sn atoms, so it is a rough stand-in for a random alloy, above all for the bowing.", "The distances are means over each shared site's 4 nearest atoms."], "caution": "Some of these results are doubtful; see the notes after them.", "structure": {"cell": {"a": 5.527, "c": 10.616}, "sites": [["Cu", "4d", 0, 0.5, 0.25], ["Hg", "2a", 0, 0, 0], [{"Ge": 0.733, "Sn": 0.267}, "2b", 0, 0, 0.5], ["S", "8i", 0.2291, 0.2291, 0.3634]], "relaxed_in": "r²SCAN", "starting_structure": "one between the relaxed Cu2HgGeS4 and Cu2HgSnS4, both begun in the structure of Cu2HgGeS4, which is a measured one from the Crystallography Open Database"}, "values": {"band_gap_eV": 0.97, "band_gap_with_spin_orbit_eV": null, "gap_type": "direct", "valence_top_at": "Γ", "conduction_bottom_at": "Γ", "bowing_at_this_x_eV": 0.05, "end_members_gaps_in_this_structure_eV": {"Cu2HgGeS4": 1.09, "Cu2HgSnS4": 0.69}, "mixing_energy_meV_per_atom": 2.2, "interaction_parameter_eV_per_shared_site": 0.089, "formation_energy_eV_per_atom": -0.378, "density_g_per_cm3": 5.54, "volume_Å3_per_atom": 20.27, "volume_above_vegards_law_percent": 0.0, "mean_nearest_neighbour_distances_Å": {"Ge–S": 2.26, "Sn–S": 2.43}}, "ground_state": {"method": "r²SCAN", "program": "dft", "energy_above_hull_meV_per_atom": 8}, "notes_on_the_results": {"notes": ["The gap with spin–orbit coupling has no value, since the coupling may have inverted r²SCAN's bands, whose gap is 0.21 eV without it. Taken as it stands, the coupling's change of −0.02 eV would give 0.95 eV.", "Among measured and predicted phases the hull is of Cu5Ge2S7 (C2), Cu3GeS4 (I-42m), HgS (P3_221), SnS2 (P-3m1) and Hg, and lies 6 meV per atom below the end members in this structure, from which the mixing energy is taken.", "The structure is the supercell's average, in Cu2HgGeS4's symmetry, and the atoms lie up to 0.15 Å from its sites. A learned potential took the relaxation's first steps, and DFT finished it.", "The formation energy is relative to fcc Cu, solid Hg, diamond Ge, grey Sn and orthorhombic S₈."]}, "run_times": {"this_property": ["r²SCAN single point, 6 runs (8 atoms): from 6 s (75 k-points, spin-polarised, light settings) to 15 s (245 k-points) on 4 vCPUs, summing to 62 s.", "r²SCAN relaxation (8 atoms, 147 k-points, 4 steps): 7 s on 4 vCPUs (AMD EPYC 9R45).", "r²SCAN single point with band energies, 3 runs (8 atoms, 147 k-points): from 5 s (bands at 3 k-points) to 17 s (bands at 90 k-points) on 4 vCPUs (AMD EPYC), summing to 31 s.", "r²SCAN+SOC single point with band energies (8 atoms, 75 k-points, bands at 8 k-points): 19 s on 4 vCPUs (AMD EPYC).", "r²SCAN+SOC single point with band energies (8 atoms, 75 k-points, with a search for the band edges over many further k-points): 12 s on 16 vCPUs (AMD EPYC).", "The learned potential PET-MAD, first guess at the structure, which DFT may not use (8 atoms): 13 s on 4 vCPUs (AMD EPYC).", "r²SCAN single point, 7 runs (8 atoms): from 9 s (200 k-points, light settings) to 18 s (120 k-points) on 4 vCPUs (AMD EPYC), summing to 97 s.", "r²SCAN relaxation (8 atoms, 245 k-points, 4 steps): 17 s on 4 vCPUs (AMD EPYC).", "r²SCAN relaxation (120 atoms, 2×2×2 k-mesh, 4 steps): 2.7 min on 16 vCPUs (AMD EPYC).", "r²SCAN single point with band energies, 5 runs (8 atoms): from 7 s (15 k-points, bands at 3 k-points) to 16 s (245 k-points, bands at 115 k-points) on 4 vCPUs (AMD EPYC), summing to 53 s.", "r²SCAN single point with band energies, 2 runs: 18 s (8 atoms, 245 k-points, bands at 394 k-points) and 28 s (120 atoms, 1 k-point, bands at 1 k-point) on 16 vCPUs (AMD EPYC).", "The learned potential PET-MAD, relaxations of the shaken end members, with the choice of their supercell (120 atoms): 44 s on 4 vCPUs (Intel Xeon).", "HSE06 single point with band energies, 4 runs (8 atoms, bands at 3 k-points): from 17 s (15 k-points) to 19 s (5×5×5 k-mesh) on 16 vCPUs (AMD EPYC), summing to 73 s.", "icet and the learned potential PET-MAD, search for a special quasirandom structure, and its relaxation to start DFT from (120 atoms): 43 s on 4 vCPUs (Intel Xeon).", "r²SCAN+SOC single point with band energies, 2 runs (8 atoms, 15 k-points, bands at 3 k-points): 19 to 21 s each on 4 vCPUs (AMD EPYC).", "r²SCAN+SOC single point with band energies (120 atoms, 1 k-point, bands at 1 k-point): 2.3 min on 16 vCPUs (AMD EPYC).", "HSE06 single point with unfolded bands (120 atoms, 1 k-point, bands at 1 k-point): 26 min on 32 vCPUs (AMD EPYC).", "Together these used 16 vCPU-hours.", "Of these, the runs added for a random alloy's supercell (methods run: r²SCAN, a learned potential, HSE06, r²SCAN+SOC) used 16 vCPU-hours.", "A calculation may also rest on runs that weren't added for it.", "Its runs, timed or not, include those on its pure end members."]}}